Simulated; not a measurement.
{"formula": "Hg3Te2I2", "space_group": "C2/c", "property": "spin–orbit splittings at the band edges", "method": {"name": "r²SCAN with spin–orbit coupling", "program": "dft", "known_error": "In our tests on 11 semiconductors with no atom heavier than tellurium, r²SCAN's split-off energies were typically 5% under the measured ones (in Carrier and Wei, arXiv:cond-mat/0403409), while its gaps are usually too narrow, and its spin splittings have had only one test against measurement (Sakano et al., arXiv:1205.3005)."}, "notes": ["The bands, and so the gap, were made self-consistent with spin–orbit coupling, with no atom moved.", "The crystal has an inversion, which with time reversal keeps every level twofold, so no band's spins are split.", "Coordinates of k are in the reciprocal axes of the conventional cell.", "The remaining notes are on the crystal's structure and ground state.", "The gap in r²SCAN+rVV10 is typically 20 to 30% too narrow, by our tests.", "With spin–orbit coupling a gap in r²SCAN+rVV10 is usually too narrow, so it needn't be nearer the real one than the gap without."], "caution": "The crystal's structure or ground state is in some doubt; see the notes after the results.", "structure": {"cell": {"a": 14.306, "b": 9.71, "c": 14.455, "beta": 100.12}, "sites": [["Hg", "4c", 0.25, 0.25, 0], ["Hg", "4e", 0, 0.6771, 0.25], ["Hg", "8f", 0.0253, 0.2756, 0.485], ["Hg", "8f", 0.1243, 0.0112, 0.1736], ["Te", "8f", 0.1426, 0.2647, 0.6541], ["Te", "8f", 0.1441, 0.2827, 0.1357], ["I", "8f", 0.1091, 0.0175, 0.3868], ["I", "8f", 0.1303, 0.4801, 0.3839]], "relaxed_in": "r²SCAN+rVV10", "starting_structure": "a measured one from the Crystallography Open Database"}, "values": {"r²SCAN_gap_without_the_coupling_eV": 1.8, "r²SCAN_gap_with_the_coupling_eV": 1.55, "valence_top_at": "Γ", "conduction_bottom_at": "near k = (0.08, 0, −0.08)", "valence_spin_splitting_meV": 0, "valence_spin_splitting_coefficient_α_eV_Å": 0, "conduction_spin_splitting_meV": 0, "conduction_spin_splitting_coefficient_α_eV_Å": 0}, "measured": ["Measured: band gap 2.1 eV (monoclinic).", "Measured: band gap 1.93 eV (direct)."], "ground_state": {"method": "r²SCAN+rVV10", "program": "dft", "energy_above_hull_meV_per_atom": 0, "magnetic_order": "none"}, "notes_on_the_results": {"notes": ["Without the coupling, neither edge is a threefold level that lies clear of the other bands, so no split-off energy is given.", "The remaining notes are on the crystal's structure and ground state.", "The ground state's band edges weren't searched for again with spin–orbit coupling, so its gap with that may be too wide."]}, "run_times": {"this_property": ["r²SCAN single point (28 atoms, 15 k-points): 38 s on 4 vCPUs (Intel Xeon).", "r²SCAN single point (28 atoms, 48 k-points): 31 s on 16 vCPUs (Intel Xeon).", "r²SCAN single point with band energies, 5 runs (28 atoms, 15 k-points): from 12 s (bands at 10 k-points) to 29 s (bands at 56 k-points) on 16 vCPUs, summing to 1.8 min.", "r²SCAN+SOC single point with band energies (28 atoms, 15 k-points, with a search for the band edges over many further k-points): 56 s on 16 vCPUs (AMD EPYC).", "Together these used 55 vCPU-minutes."]}}